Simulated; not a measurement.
{"formula": "C10H4Br2N4S4", "space_group": "P2_1/c", "property": "electric field gradients and quadrupole couplings", "method": {"name": "r²SCAN+rVV10", "program": "dft", "known_error": "In our tests on 74 crystals, 83 quadrupole couplings of various elements lay typically 10% from the measured ones, and within 25% four times in five, though small ones can be far off."}, "notes": ["The gradients are for atoms at rest. Vzz is the tensor's principal value of largest size. A coupling is the size of eQVzz/h, for the isotope's tabulated quadrupole moment Q (Stone, IAEA, INDC(NDS)-0833, 2021). A site's number counts its element's sites in the structure's order.", "Our tests had no ²H, and no ¹⁴N in a molecule. Where water or a CH₃, NH₃ or NH₄ group turns, a measured coupling is an average, and can be far smaller."], "caution": "The crystal's structure or ground state is in some doubt; see the notes after the results.", "structure": {"cell": {"a": 11.271, "b": 6.08, "c": 10.937, "beta": 108.85}, "sites": [["C", "4e", 0.1168, 0.2408, 0.0097], ["C", "4e", 0.2046, 0.0795, 0.5164], ["C", "4e", 0.2771, 0.0412, 0.4388], ["C", "4e", 0.3393, 0.7449, 0.0826], ["C", "4e", 0.3552, 0.6453, 0.9768], ["H", "4e", 0.2744, 0.147, 0.3584], ["H", "4e", 0.4206, 0.7024, 0.9302], ["N", "4e", 0.0645, 0.2409, 0.1023], ["N", "4e", 0.1027, 0.1017, 0.9129], ["S", "4e", 0.0308, 0.6094, 0.3489], ["S", "4e", 0.2309, 0.615, 0.1375], ["Br", "4e", 0.4252, 0.508, 0.6695]], "relaxed_in": "r²SCAN+rVV10", "starting_structure": "a measured one from the Crystallography Open Database"}, "values": {"sites": {"C1": {"Vzz_1e21_V_per_m2": -1.35, "asymmetry": 0.09}, "C2": {"Vzz_1e21_V_per_m2": -1.94, "asymmetry": 0.79}, "C3": {"Vzz_1e21_V_per_m2": 2.27, "asymmetry": 0.18}, "C4": {"Vzz_1e21_V_per_m2": 2.87, "asymmetry": 0.22}, "C5": {"Vzz_1e21_V_per_m2": 1.92, "asymmetry": 0.39}, "H1": {"Vzz_1e21_V_per_m2": 2.89, "asymmetry": 0.05, "isotope": "2H", "quadrupole_coupling_size_MHz": 0.2, "highest_NQR_line_MHz": 0.152}, "H2": {"Vzz_1e21_V_per_m2": 2.93, "asymmetry": 0.06, "isotope": "2H", "quadrupole_coupling_size_MHz": 0.202, "highest_NQR_line_MHz": 0.155}, "N1": {"Vzz_1e21_V_per_m2": -7.55, "asymmetry": 0.31, "isotope": "14N", "quadrupole_coupling_size_MHz": 3.73, "highest_NQR_line_MHz": 3.09}, "N2": {"Vzz_1e21_V_per_m2": -7.89, "asymmetry": 0.31, "isotope": "14N", "quadrupole_coupling_size_MHz": 3.9, "highest_NQR_line_MHz": 3.23}, "S1": {"Vzz_1e21_V_per_m2": 18.1, "asymmetry": 0.05, "isotope": "33S", "quadrupole_coupling_size_MHz": 30.3, "highest_NQR_line_MHz": 15.2}, "S2": {"Vzz_1e21_V_per_m2": 17.2, "asymmetry": 0.62, "isotope": "33S", "quadrupole_coupling_size_MHz": 28.9, "highest_NQR_line_MHz": 15.4}, "Br": {"Vzz_1e21_V_per_m2": 78.6, "asymmetry": 0.05, "Vzz_axis": "towards a neighbouring C", "isotope": "79Br", "quadrupole_coupling_size_MHz": 587, "highest_NQR_line_MHz": 294}}}, "ground_state": {"method": "r²SCAN+rVV10", "program": "dft", "energy_above_hull_meV_per_atom": 381, "magnetic_order": "none"}, "notes_on_the_results": {"notes": ["Among the atoms of Br, Vzz lies along 2 different directions.", "By Löwdin's projections, Br's p orbital along the axis of Vzz holds 1.17 electrons, and the two across it 1.93 each on average. These counts move charge from anions to cations, so they compare only between sites with like neighbours, and to about 0.03 electron. In our tests such counts followed large changes of a gradient, but not always those of about 10%.", "The remaining notes are on the crystal's structure and ground state.", "In our tests on crystals of molecules, so narrow a gap in r²SCAN+rVV10 was typically 25 to 40% narrower than HSE06's, which may itself be too narrow."]}, "run_times": {"this_property": ["r²SCAN+rVV10 single point with electric field gradients (48 atoms, 54 k-points): 26 s on 16 vCPUs (Intel Xeon).", "r²SCAN+rVV10 single point (48 atoms, 54 k-points): 19 s on 16 vCPUs (AMD EPYC).", "Together these used 12 vCPU-minutes."]}}